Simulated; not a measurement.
{"formula": "YRu2", "space_group": "Fd-3m", "property": "magnetic ordering temperature, exchange couplings and magnons", "method": {"name": "r²SCAN linear response, with a classical Monte Carlo", "program": "The DFT code and UppASD 6.0.2"}, "notes": ["The spins are turned slightly, with all the electrons free to relax, and the energy is mapped on E = −Σ J e·e over pairs of unit vectors, so a positive J favours parallel spins.", "The model leaves out anisotropy, which can hold a collinear order against a small gain.", "The Curie–Weiss temperature is much rougher than an ordering temperature, and can have the wrong sign where couplings compete.", "A coupling's neighbours are the number of such pairs that an atom of its first site has, on average."], "caution": "Some of these results are doubtful; see the notes after them.", "values": {"curie_temperature_K": null, "mean_field_temperature_K": null, "curie_weiss_temperature_K": 35, "model_keeps_the_order": false, "magnon_bandwidth_meV": null, "mean_spins_with_what_they_induce_μB": {"Ru": 0.16}, "chief_couplings": [{"pair": "Ru–Ru", "distance_Å": 2.66, "neighbours": 6, "J_meV": 1.38}, {"pair": "Ru–Ru", "distance_Å": 4.6, "neighbours": 12, "J_meV": -0.36}, {"pair": "Ru–Ru", "distance_Å": 5.31, "neighbours": 6, "J_meV": 0.57}, {"pair": "Ru–Ru", "distance_Å": 5.31, "neighbours": 6, "J_meV": -0.34}, {"pair": "Ru–Ru", "distance_Å": 7.03, "neighbours": 24, "J_meV": -0.03}, {"pair": "Ru–Ru", "distance_Å": 7.97, "neighbours": 6, "J_meV": 0.2}, {"pair": "Ru–Ru", "distance_Å": 7.97, "neighbours": 12, "J_meV": 0.02}, {"pair": "Ru–Ru", "distance_Å": 9.58, "neighbours": 36, "J_meV": 0.03}]}, "structure": {"origin_choice": 2, "cell": {"a": 7.511}, "sites": [["Y", "8a", 0.125, 0.125, 0.125], ["Ru", "16d", 0.5, 0.5, 0.5]], "relaxed_in": "r²SCAN", "starting_structure": "a calculated one from the Open Quantum Materials Database"}, "ground_state": {"method": "r²SCAN", "program": "dft", "energy_above_hull_meV_per_atom": 27, "magnetic_order": "ferromagnetic", "kind_of_order_is_decided_in_this_method": false}, "notes_on_the_results": {"notes": ["No d or f shell in it has a moment of over 0.25 μB, so the model takes the atoms with the largest moments for its spins. Such moments needn't act as rigid spins, so its temperatures may be far off.", "In this calculation it is a metal.", "All of one atom's couplings add up to: Ru +8.97 meV. The model fades them out between 12 and 24 Å, and each sum is of the faded ones, though the chief couplings are given whole.", "Cooled in UppASD, the model ends in a spiral or canted state, 0.06 meV per spin below this order. That gain is 1.2% of the cooled state's energy. In that state the Ru–Ru pairs at 4.60 Å that are parallel in this order have a mean cosine of 0.00, and the Ru–Ru pairs at 5.31 Å that are parallel in this order have a mean cosine of 0.00.", "In a classical Monte Carlo (UppASD) the cooled state orders at 24 K, against 35 K in mean field. Since that state isn't the collinear order that was calculated, neither of its temperatures is given as a value. Couplings from small turns may not hold so far from the calculated order, so they suggest only that turning some spins would lower it. Moments this small change their size as they turn, which the model leaves out, so the temperatures may be wrong by a factor of two or more.", "The response is on a k-mesh of 1,024 points, with a smearing of 0.1 eV.", "A metal's distant couplings converge slowly. In our test on 142 metals of up to 16 atoms, by the force theorem, a k-mesh 1.5 times as fine, with the couplings faded out by 36 Å, changed the mean-field temperature by a median 1%. It changed those stiffnesses and magnon speeds that we would give as values by a median 3%, and one in ten by over 14%, and it reversed the order's stability against small turns in 9 of the metals.", "The remaining notes are on the crystal's structure and ground state.", "The crystal lies 27 meV per atom above another structure of this formula, one from the Materials Project in space group P6_3/mmc.", "The magnetic order is undecided, since the lowest states are too close to rank with confidence. DFT often gives a metal weak moments that the real one lacks, so this one's may not be real."]}, "run_times": {"this_property": ["r²SCAN single point (6 atoms, 5×5×5 k-mesh, spin-polarised, light settings): 7 s on 4 vCPUs (Intel Xeon).", "r²SCAN single point with exchange couplings (6 atoms, 1,024 k-points, spin-polarised): 12 min on 8 vCPUs (Intel Xeon).", "UppASD, classical Heisenberg Monte Carlo temperature scan with the model's ground state (4 spins and 4,384 couplings per cell, supercells of some thousands of spins): 5.7 min on 4 vCPUs (AMD EPYC).", "Together these used 1.9 vCPU-hours."]}}